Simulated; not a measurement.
{"formula": "RhSi4As4", "space_group": "P1", "property": "orbital make-up of the electronic states", "method": {"name": "r²SCAN, with Löwdin's projections of the states", "program": "our DFT code", "known_error": "In our tests on 61 crystals, our DFT code and VASP agreed within 0.05 eV on a centre and 1 point on a share nine times in ten, but another choice of orbitals often changes a share by 10 to 60% of itself, and typically moves a centre by 0.1 eV, or by 0.3 for an early metal's d and 0.7 for a metal's p."}, "notes": ["Our DFT code projects the states on free atoms' orbitals, made orthogonal by Löwdin's method, and our own script averages over energy, so counts and shares are approximate.", "A shell's centre is the mean energy of the middle 80% of its filled states, over all its element's atoms, and its marks are the means around their 10% and 90% points. Its count includes its share of the bonds, so a formally empty shell has one too.", "Energies are from the Fermi level, and states are counted down to −12 eV, or −17 for Si 3p, As 4s and As 4p. A shell may have gaps between its marks, so its centre is a mean and needn't be a level. Weight in a distant band can pull a mark far out, and the centre too.", "Densities of states are of both spins, and are converged to about 5%, except beside narrow peaks and in dips. Those at the Fermi level are averaged over about 0.1 eV, so beside a steep edge they take in its tail.", "The rest of the states lies in shells that aren't named, such as most elements' outer s, or in no orbital, as between the atoms. Most metals' empty p shells aren't projected on, so their neighbours' counts and shares take in part of that weight."], "values": {"filled_shells": {"Rh 4d": {"electrons_per_atom": 8.3, "centre_eV": -4.0, "lower_mark_eV": -6.0, "upper_mark_eV": -2.5}, "Si 3p": {"electrons_per_atom": 2.5, "centre_eV": null, "lower_mark_eV": null, "upper_mark_eV": -2.6}, "As 4s": {"electrons_per_atom": 1.6, "centre_eV": -12.37, "lower_mark_eV": -14.6, "upper_mark_eV": -5.9}, "As 4p": {"electrons_per_atom": 3.5, "centre_eV": -4.95, "lower_mark_eV": -9.1, "upper_mark_eV": -2.4}}, "states_at_the_fermi_level_per_eV_per_atom": 0.32, "mean_states_per_eV_per_atom_in_ranges_from_the_fermi_level": {"−1.5 to 0 eV": 0.074, "−0.3 to 0 eV": 0.25, "0 to 0.3 eV": 0.43, "0 to 1.5 eV": 0.48}, "shares_at_the_fermi_level_percent": {"Si 3p": 27, "Rh 4d": 21, "As 4p": 19, "As 4s": 10, "the rest": 23}, "states_at_the_fermi_level_per_eV_per_atom_of_its_element": {"Rh 4d": 0.62, "Si 3p": 0.19, "As 4s": 0.075, "As 4p": 0.13}}, "structure": {"cell": {"a": 5.179, "b": 5.954, "c": 6.437, "alpha": 84.53, "beta": 68, "gamma": 70.01}, "sites": [["Rh", "1a", 0, 0, 0], ["Si", "1a", 0.2381, 0.3696, 0.4386], ["Si", "1a", 0.3464, 0.6197, 0.8939], ["Si", "1a", 0.6851, 0.7969, 0.2265], ["Si", "1a", 0.8517, 0.9895, 0.703], ["As", "1a", 0.1679, 0.0396, 0.3261], ["As", "1a", 0.3431, 0.2497, 0.7696], ["As", "1a", 0.6282, 0.4359, 0.1271], ["As", "1a", 0.7651, 0.6693, 0.575]], "relaxed_in": "r²SCAN", "starting_structure": "a calculated one from the Open Quantum Materials Database"}, "ground_state": {"method": "r²SCAN", "program": "our DFT code", "energy_above_hull_meV_per_atom": 77, "magnetic_order": "none"}, "notes_on_the_results": {"notes": ["Part of Si 3p lies far down, among the s bands, which pull its lower mark down to −12.4 eV, and can pull its centre too, which comes out at −5.48 eV, so neither is given as a value.", "Within 1.5 eV of the Fermi level the density of states, per eV and atom and averaged over about 0.1 eV, is highest (0.58) at the upper end of that range. Unaveraged, it is under 0.002, as in a gap or a very light band, from about −1.78 to −0.58 eV."]}, "run_times": {"this_property": ["Our DFT code, r²SCAN single point with density of states (9 atoms, 336 k-points, 1,980-point k-mesh for the density of states): 98 s on 16 vCPUs (AMD EPYC)."]}}